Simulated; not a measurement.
{"material": "amorphous Ta₆₁Co₂₂Al₉Si₈", "nominal_atomic_percent": {"Al": 9.0, "Co": 22.0, "Si": 8.0, "Ta": 61.0}, "how_its_cells_were_made": "The learned potential PET-OMat-S 1.0 cooled 6 melts of about 100 atoms (starting temperature 2800 to 3300 K) at 31 to 37 K/ps, with its pressure corrected to DFT's, to 45% of their starting temperature, and then to 300 K in a few ps. VASP, in r²SCAN at one k-point, with collinear spin from a ferromagnetic start, then relaxed each glass's atoms and volume at 0 K. So fast a quench leaves more disorder than a real glass has, and the composition may really crystallise or unmix.", "cell": "Number 6 of 6. One cell's values scatter about the glass's.", "atoms_in_the_cell": {"Al": 9, "Co": 22, "Si": 8, "Ta": 61}, "structure": {"method": "A learned potential's quench, relaxed in r²SCAN by VASP.", "cubic_cell_side_angstrom": 11.643, "positions_angstrom": {"Al": [[4.09, 9.9, 7.89], [6.68, 3.9, 4.82], [4.67, 7.12, 4.85], [10.64, 8.3, 9.2], [1.95, 11.13, 7.07], [3.53, 2.57, 10.56], [7.32, 1.26, 9.44], [10.63, 5.75, 8.25], [0.26, 7.28, 4.59]], "Co": [[0.77, 2.15, 2.13], [5.34, 8.71, 6.36], [10.93, 3.18, 7.53], [3.82, 8.82, 10.2], [4.57, 6.11, 1.25], [3.59, 1.16, 7.31], [6.58, 10.09, 0.94], [8.68, 4.79, 6.73], [5.54, 2.37, 2.94], [8.97, 5.16, 1.46], [10.47, 10.85, 11.14], [10.4, 3.7, 3.0], [1.8, 4.02, 10.37], [5.92, 5.3, 8.77], [4.04, 10.96, 5.45], [4.99, 1.31, 8.98], [7.62, 10.16, 3.23], [5.91, 3.36, 10.07], [0.63, 7.16, 7.11], [0.75, 8.6, 2.51], [0.5, 10.23, 4.52], [8.17, 0.0, 11.23]], "Si": [[3.04, 2.61, 2.98], [5.67, 7.98, 0.08], [7.43, 8.65, 7.14], [4.2, 10.23, 0.52], [11.31, 3.82, 9.7], [11.64, 2.27, 4.29], [9.12, 10.34, 1.42], [6.04, 10.18, 4.82]], "Ta": [[5.28, 8.61, 2.61], [1.76, 8.74, 8.76], [10.04, 1.49, 9.8], [1.51, 10.06, 11.49], [4.03, 3.85, 7.77], [3.94, 5.57, 10.36], [2.35, 5.88, 5.71], [4.14, 4.58, 4.08], [5.98, 10.47, 10.08], [2.02, 0.47, 4.32], [10.09, 8.97, 3.51], [4.93, 11.56, 2.84], [8.59, 3.89, 9.05], [2.81, 0.78, 1.18], [6.39, 5.83, 2.82], [8.23, 8.81, 10.83], [11.31, 0.78, 6.44], [9.7, 6.11, 10.95], [5.49, 0.99, 11.59], [1.98, 3.04, 5.84], [9.74, 0.4, 3.78], [5.17, 3.65, 0.93], [8.23, 6.71, 8.72], [1.6, 4.99, 8.17], [8.02, 2.93, 11.56], [8.66, 10.32, 5.67], [11.09, 3.87, 0.6], [3.74, 7.0, 7.73], [7.36, 7.91, 4.52], [8.81, 1.29, 7.2], [8.81, 10.47, 8.64], [2.84, 7.75, 0.53], [1.11, 4.53, 3.46], [7.44, 0.67, 1.9], [2.64, 6.88, 3.1], [1.43, 2.02, 8.47], [5.87, 7.93, 9.08], [6.92, 5.7, 11.22], [10.0, 1.32, 1.11], [9.12, 5.77, 3.94], [0.17, 11.15, 2.03], [11.49, 6.33, 1.82], [0.84, 1.4, 11.16], [11.29, 4.77, 5.76], [6.49, 6.07, 6.56], [6.52, 2.83, 7.27], [9.61, 7.44, 6.27], [10.9, 8.6, 0.48], [2.71, 9.88, 2.74], [2.56, 8.84, 5.61], [11.37, 9.57, 6.65], [9.21, 2.95, 5.15], [0.14, 11.04, 9.08], [2.4, 4.59, 1.08], [3.13, 11.52, 9.92], [0.82, 6.38, 10.61], [4.52, 1.92, 5.24], [7.1, 1.02, 4.77], [8.29, 7.67, 1.69], [6.3, 11.38, 7.26], [7.97, 3.26, 2.59]]}}, "density": {"method": "The volume that VASP's r²SCAN gave after the learned potential's quench.", "known_error": "Against 31 measured amorphous metals it was 3% high on average, and its root-mean-square error in a change was 9%.", "g_per_cm3": 13.5}}